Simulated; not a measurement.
{"formula": "Mn2Co2Ni2InGa", "space_group": "P-4m2", "property": "Bader charges", "method": {"name": "r²SCAN, with Bader's analysis of the density", "program": "our DFT code", "known_error": "In our tests on over 100 crystals, our DFT code's and VASP's mean charges of an element differed by 0.01 e in the median, and by about 0.3 e at most, in perchlorates, where our DFT code's match a calculation with all the electrons."}, "notes": ["A Bader charge is not an oxidation state: in a salt it's usually smaller, and in an alloy it also counts how the atoms share the space.", "Our own script averages the atoms' charges, and gives any maximum of the density on a bond between two like atoms of a non-metal or metalloid to those atoms.", "Electrons between the atoms, as in an electride, count as an atom's unless the density has a maximum there.", "The remaining notes are on the crystal's structure and ground state.", "r²SCAN puts the magnetic metals Cr, Fe and Co too low in energy beside many of their compounds, so one that has been made can seem unstable, most of all where that element is among its competing phases.", "r²SCAN can give a metal moments that are too large, or that the real one lacks, and can choose the wrong order."], "values": {"mean_charges_e": {"Mn": 0.56, "Co": -0.29, "Ni": -0.5, "In": 0.25, "Ga": 0.21}, "mean_basin_volumes_Å3": {"Mn": 11.1, "Co": 12.7, "Ni": 13.1, "In": 15.3, "Ga": 12.4}}, "structure": {"cell": {"a": 4.138, "c": 5.929}, "sites": [["Mn", "1a", 0, 0, 0], ["Mn", "1c", 0.5, 0.5, 0.5], ["Co", "2g", 0, 0.5, 0.2655], ["Ni", "2g", 0, 0.5, 0.7345], ["In", "1b", 0.5, 0.5, 0], ["Ga", "1d", 0, 0, 0.5]], "relaxed_in": "r²SCAN", "starting_structure": "a calculated one from the Open Quantum Materials Database"}, "ground_state": {"method": "r²SCAN", "program": "our DFT code", "energy_above_hull_meV_per_atom": 41, "magnetic_order": "ferromagnetic"}, "run_times": {"this_property": ["Our DFT code, r²SCAN single point with Bader charges (8 atoms, 864 k-points, spin-polarised): 2.2 min on 4 vCPUs (AMD EPYC)."]}}